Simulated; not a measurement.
{"formula": "Sr3Au2Zn3", "space_group": "Cmcm", "property": "optical response and colour of a metal", "method": {"name": "r²SCAN", "program": "dft", "known_error": "In our tests on 21 metals, its reflectance near 633 nm missed the measured one by 4 percentage points in the median, but by 19 to 28 in copper, TiN and AuAl₂, and in an earlier test by 38 in VN."}, "notes": ["The spectrum is that of independent particles, without local fields or spin–orbit coupling. The free electrons' damping isn't calculated, but taken as 0.1 eV. The transitions between bands are smeared by 0.1 eV, and their lifetimes, which would smooth peaks and dips, are left out.", "A reflectance is a flat surface's at normal incidence, and the colour is that of its mirror reflection in daylight. They and ε are means over polarisations. The film is free-standing and has that mean ε, and the sunlight is AM1.5G. The sphere is far smaller than the wavelength, and a value for a range is a mean over photon energy. The dip is the lowest clear local minimum from 390 to 750 nm, and its place is only rough.", "r²SCAN puts the filled d bands of Au too high, so any transitions from them begin too low, in a true metal by some tenths of an eV.", "The lowest plasmon is taken as the first energy at which ε₁ rises through zero with an ε₂ under 2, or under 5 if that zero is sharp. The strongest peak of energy loss can lie far higher. Over 8 eV ε₁ often grazes zero, so the plasmon can be many eV wide, and another zero could have counted. Its energy hasn't been tested against measurement."], "structure": {"cell": {"a": 4.462, "b": 11.554, "c": 16.575}, "sites": [["Sr", "4c", 0, 0.081, 0.25], ["Sr", "8f", 0, 0.3644, 0.0914], ["Au", "8f", 0, 0.3405, 0.6165], ["Zn", "4c", 0, 0.789, 0.25], ["Zn", "8f", 0, 0.0797, 0.0532]], "relaxed_in": "r²SCAN", "starting_structure": "a calculated one from the Alexandria database"}, "values": {"unscreened_plasma_energy_of_free_electrons_eV": 3.19, "least_unscreened_plasma_energy_over_polarisations_eV": 2.22, "polarisation_of_plasmon_and_onset": "along a", "lowest_plasmon_eV": 8.91, "interband_onset_eV": null, "reflectance_percent": {"450 nm": 56, "550 nm": 64, "633 nm": 71, "650 nm": 72}, "permittivity_at_633_nm": {"ε1": -10, "ε2": 8.7}, "dip_in_reflectance": {"wavelength_nm": 420, "reflectance_percent": 50}, "interband_ε2": {"0.5 eV": 108, "0.75 eV": 53, "1 eV": 33, "1.25 eV": 23, "1.5 eV": 17, "2 eV": 8.3, "3 eV": 5.2, "5 eV": 3.5}, "plasmonic_quality_−ε1/ε2_at_633_nm": 1.2, "colour_CIELAB": {"L*": 84, "a*": 2, "b*": 8, "C*": 8}, "sunlight_absorbed_by_an_opaque_piece_percent": 30, "daylight_through_a_10_nm_film_percent": 45, "width_of_hyperbolic_range_eV": 0.0, "absorption_of_a_small_sphere_in_water_um2_per_um3": {"400 to 700 nm": 37, "700 to 1350 nm": 4.7}, "mean_interband_ε2_from_800_to_2500_nm": 41}, "ground_state": {"method": "r²SCAN", "program": "dft", "energy_above_hull_meV_per_atom": 22, "magnetic_order": "none"}, "notes_on_the_results": {"notes": ["The free electrons' plasma energy is 3.19 eV (3.9 along a, 2.2 along b and 3.2 along c). The plasmon is given for light polarised along a, where the crystal conducts best. That polarisation's ε₁ first rises through zero at 4.44 eV, but with an ε₂ of 2.4 that is too damped to count as a plasmon. With such a loss a zero counts only if its width is under a fifth of its energy, and this one's width is 2.69 eV. The lowest zero that is sharp, or has little loss, is the plasmon at 8.91 eV.", "Up to 8 eV, the mean ε₂ of the transitions between bands has a local peak of 4.1 at 5.9 eV. For light polarised along a, the ε₂ of the transitions between bands is already over 1 at 0.3 eV, the lowest energy that is looked at, so no onset is given. A clear window, in which it stays under 1 just above the plasmon, is looked for only where the plasmon lies under 5 eV.", "At 633 nm, depending on the polarisation, it reflects 74% along a, 67% along b and 71% along c, a contrast of 7 points.", "Between 0.5 and 5 eV, a small sphere of it in water absorbs with its most prominent peak at 3.52 eV, where its cross-section for each volume is 111 μm² per μm³ and ε is −3.5 + 2.6i for the polarisation that absorbs most. The sphere's plasmon needs ε₁ near −3.5 and a small ε₂.", "From 5.42 eV to 5.99 eV, ε₁ is negative for one polarisation and positive for another, and that is the widest of several such stretches. But to count as hyperbolic it has to be larger in size than ε₂ in both, and no such range is 0.05 eV wide. Within that stretch it comes nearest at 5.81 eV, where ε is 0.32 + 4.1i along a, 0.60 + 4.5i along b and −0.48 + 3.7i along c."]}, "run_times": {"this_property": ["r²SCAN single point with independent-particle optics (16 atoms, 160 k-points, 40-point k-mesh for the optics, 254 bands, k·p interpolation between the k-points): 58 s on 16 vCPUs (AMD EPYC)."]}}